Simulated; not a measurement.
{"formula": "TiN", "space_group": "Fm-3m", "property": "the optical frequencies, with the atoms that move in each", "method": {"name": "lattice dynamics at Γ, starting from the crystal as relaxed in LAK", "program": "VASP 6.6.1", "run_in": "LAK", "as_run": ["VASP calculated the vibrations at Γ from displacements in LAK, for the relaxed crystal."], "in_general": "The harmonic frequencies at the zone centre of the primitive cell are calculated in the ground state's own method and magnetic order, for a metal or an insulator. They leave out the longitudinal shift, anharmonicity and the rest of the zone, so they can't show that a crystal is stable. Against 15 or more crystals' measurements, r²SCAN's and HSE06's highest frequency was typically 2 or 3% off, more if soft. Our DFT code gives the force constants, or VASP the forces on displaced atoms, from which our own scripts take them. The scripts impose the crystal's symmetry and the acoustic sum rule, and find the modes."}, "notes": ["VASP calculated the vibrations at Γ from displacements in LAK, for the relaxed crystal."], "structure": {"cell": {"a": 4.263}, "sites": [["Ti", "4a", 0, 0, 0], ["N", "4b", 0.5, 0.5, 0.5]], "relaxed_in": "LAK", "starting_structure": "a measured one from the Crystallography Open Database"}, "values": {"lowest_optical_vibration_at_Γ_in_cm⁻¹": 523, "highest_vibration_at_Γ_without_the_longitudinal_shift_in_cm⁻¹": 523}, "notes_on_the_results": {"notes": ["Optical vibrations at Γ in cm⁻¹: 523 (×3). Its kinetic energy is 77% N and 23% Ti.", "Each element's frequency in cm⁻¹, if one of its atoms moved in every primitive cell, all in step, with the other atoms held, as a root mean square over sites and directions: Ti 249 and N 460. That leaves out the forces between an atom and its own copies, the nearest 3.0 Å away, so an atom that moved alone could be far faster. The root mean square of all the frequencies at Γ, with the three acoustic ones as zero, is 370 cm⁻¹."]}, "run_times": {"this_calculation": ["VASP, LAK forces in one displaced cell for Γ phonons, 4 runs (2 atoms, 22×22×22 k-mesh): 46 to 60 s each on 16 vCPUs, summing to 3.6 min."]}}